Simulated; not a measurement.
{"formula": "Ti3Mn2Al3", "space_group": "Immm", "property": "relaxed structure and formation energy", "method": {"name": "r²SCAN", "program": "dft", "known_error": "On magnetic metals in our tests, it missed measured formation enthalpies by 0.08 eV per atom and volumes by 2% on average. Its competing phases and elements may have used any of our builds. Put on one zero, their energies agreed within 0.13 meV per atom in nine of ten, but about one magnetic run in fifty ended in another state."}, "notes": ["A learned potential took the relaxation's first steps, and DFT finished it. No distortion of lower symmetry was looked for, except any that an order of spins or orbitals brings, so the crystal may be unstable against one.", "The hull is built from a list of measured and predicted phases of these elements, in the same method. Most of those were relaxed by a learned potential and then loosely by DFT, which in a few left the potential's cell as it was.", "In our tests the cohesive energies of 22 transition metals missed by 0.4 eV per atom on average, and a compound carries its elements' errors in proportion.", "The states at the Fermi level are averaged over about 0.1 eV.", "A label such as Ti1 counts that element's sites, in the structure's order.", "The formation energy is relative to ω-Ti (lower in r²SCAN than its usual form), antiferromagnetic δ-Mn (lower in r²SCAN than its usual form) and fcc Al.", "Our list of phases has no other structure of this formula, so none was compared.", "r²SCAN can give a metal moments that are too large, or that the real one lacks, and can choose the wrong order."], "caution": "Some of these results are doubtful; see the notes after them.", "structure": {"cell": {"a": 3.948, "b": 3.998, "c": 15.534}, "sites": [["Ti", "2a", 0, 0, 0], ["Ti", "4j", 0.5, 0, 0.1302], ["Mn", "4i", 0, 0, 0.247], ["Al", "2c", 0.5, 0.5, 0], ["Al", "4j", 0.5, 0, 0.3659]], "relaxed_in": "r²SCAN", "before_relaxation": {"source": "a calculated one from the Alexandria database", "space_group": "Immm", "cell": {"a": 4.131, "b": 4.167, "c": 13.585}, "sites": [["Ti", "2a", 0, 0, 0], ["Ti", "4j", 0.5, 0, 0.1437], ["Mn", "4i", 0, 0, 0.2443], ["Al", "2c", 0.5, 0.5, 0], ["Al", "4j", 0.5, 0, 0.3565]]}}, "values": {"formation_energy_eV_per_atom": -0.346, "energy_above_hull_meV_per_atom": 37, "cohesive_energy_eV_per_atom": 4.26, "band_gap_eV": 0.0, "states_at_fermi_level_per_eV_per_atom": 0.6, "unenhanced_sommerfeld_coefficient_mJ_per_K2_per_mol_of_atoms": 1.42, "density_g_per_cm3": 4.53, "volume_Å3_per_atom": 15.32, "magnetic_order": "ferrimagnetic", "kind_of_order_is_decided_in_this_method": true, "net_moment_μB_per_formula_unit": 1.05, "dimensions_of_bonding": 3, "is_polar": false, "nearest_neighbours_Å": {"Mn–Al": 2.66, "Ti–Mn": 2.68, "Ti–Al": 2.81}, "neighbours": {"Ti1": "8 Al (4 at 2.81 and 4 at 2.89 Å) and 4 Ti at 2.83 Å [cuboctahedron]", "Ti2": "4 Mn (2 at 2.68 and 2 at 2.76 Å), 6 Al (4 at 2.81 and 2 at 2.84 Å) and 2 Ti at 2.83 Å [cuboctahedron]", "Mn": "4 Al (2 at 2.66 and 2 at 2.70 Å), 4 Ti (2 at 2.68 and 2 at 2.76 Å) and 4 Mn at 2.81 Å [cuboctahedron]", "Al1": "8 Ti (4 at 2.81 and 4 at 2.84 Å) and 4 Al at 2.87 Å [cuboctahedron]", "Al2": "4 Mn (2 at 2.66 and 2 at 2.70 Å), 6 Ti (4 at 2.81 and 2 at 2.89 Å) and 2 Al at 2.87 Å [cuboctahedron]"}, "lowest_mixture_of_other_formulas": [{"formula": "Ti2MnAl", "space_group": "F-43m", "share_of_atoms": 0.478, "formation_energy_eV_per_atom": -0.368, "structure_is_from": "the Materials Project"}, {"formula": "TiAl2", "space_group": "I4_1/amd", "share_of_atoms": 0.261, "formation_energy_eV_per_atom": -0.471, "structure_is_from": "the Materials Project"}, {"formula": "Ti3Mn8Al5", "space_group": "I4/mmm", "share_of_atoms": 0.261, "formation_energy_eV_per_atom": -0.321, "structure_is_from": "our own calculations"}], "energy_above_that_mixture_meV_per_atom": 37}, "notes_on_the_results": {"notes": ["In its magnetic order, a distortion shifts atoms by up to 0.02 Å, which is averaged out in the structure that is given."]}, "run_times": {"relaxation_and_ground_state": ["The learned potential PET-OMat, first guess at the structure, which DFT may not use (8 atoms): 11 s on 4 vCPUs (AMD EPYC).", "r²SCAN single point, 2 runs (8 atoms, spin-polarised): 26 s (72 k-points) and 31 s (288 k-points, light settings) on 4 vCPUs (AMD EPYC).", "r²SCAN relaxation, 5 runs (spin-polarised): from 11 s (8 atoms, 320 k-points, 4 steps) to 63 s (16 atoms, 160 k-points, 9 steps) on 16 vCPUs (AMD EPYC), summing to 2.5 min.", "r²SCAN single point, 8 runs (8 atoms, spin-polarised, light settings): from 12 s to 25 s (both of those: 243 k-points) on 4 vCPUs (AMD EPYC), summing to 2.3 min.", "r²SCAN single point, 14 runs (spin-polarised): from 10 s to 29 s (both of those: 16 atoms, 200 k-points, light settings) on 16 vCPUs (AMD EPYC), summing to 3.6 min.", "r²SCAN single point with band energies (16 atoms, 400 k-points, bands at 186 k-points, spin-polarised): 54 s on 16 vCPUs (AMD EPYC).", "Together these used 2.1 vCPU-hours."]}}